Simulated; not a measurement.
{"formula": "SrTbAuTe3", "space_group": "Cmcm", "property": "Bader charges", "method": {"name": "r²SCAN+rVV10, with Bader's analysis of the density", "program": "our DFT code", "known_error": "In our tests on ten compounds of lanthanides with 4f in the core, our DFT code's charge on the lanthanide was 0.03 to 0.08 e higher than VASP's, and no other element's differed by more."}, "notes": ["Sites are numbered by element in the order of the structure's list, and are given only where an element's atoms differ by 0.05 e or more.", "A Bader charge is not an oxidation state: in a salt it's usually smaller, and in an alloy it also counts how the atoms share the space.", "Our own script averages the atoms' charges, and gives any maximum of the density on a bond between two like atoms of a non-metal or metalloid to those atoms.", "The values leave out spin–orbit coupling.", "The remaining notes are on the crystal's structure and ground state.", "Tb is calculated as trivalent, with its 4f electrons held in the core, so their moment and levels are left out. Its PAW file is pslibrary's, regenerated with an added f projector that was set by agreement with VASP.", "Without spin–orbit coupling, a narrow gap in r²SCAN+rVV10 of a compound of Sb, Te, Hg or Tl can be too wide as well as too narrow.", "With spin–orbit coupling a gap in r²SCAN+rVV10 is usually too narrow, so it needn't be nearer the real one than the gap without.", "The ground state's values with spin–orbit coupling are our DFT code's without it, plus the changes that VASP finds in r²SCAN, since our DFT code can't add it with our PAW files that hold 4f electrons in the core."], "caution": "The crystal's structure or ground state is in some doubt; see the notes after the results.", "structure": {"cell": {"a": 4.355, "b": 14.645, "c": 11.342}, "sites": [["Sr", "4c", 0, 0.2363, 0.25], ["Tb", "4a", 0, 0, 0], ["Au", "4c", 0, 0.5327, 0.25], ["Te", "4c", 0, 0.9117, 0.25], ["Te", "8f", 0, 0.3555, 0.5552]], "relaxed_in": "r²SCAN+rVV10", "starting_structure": "a calculated one from the Alexandria database"}, "values": {"mean_charges_e": {"Sr": 1.49, "Tb": 1.77, "Au": -0.46, "Te": -0.94}, "charges_of_unlike_sites_e": {"Te1": -0.86, "Te2": -0.97}, "mean_basin_volumes_Å3": {"Sr": 20.4, "Tb": 17.8, "Au": 25.7, "Te": 39.0}}, "ground_state": {"method": "r²SCAN+rVV10", "program": "our DFT code", "energy_above_hull_meV_per_atom": 10, "magnetic_order_without_4f_moments": "none"}, "notes_on_the_results": {"notes": ["The remaining notes are on the crystal's structure and ground state.", "The ground state's band edges weren't searched for again with spin–orbit coupling, so its gap with that may be too wide."]}, "run_times": {"this_property": ["Our DFT code, r²SCAN+rVV10 single point with Bader charges (12 atoms, 120 k-points): 22 s on 4 vCPUs (AMD EPYC)."]}}